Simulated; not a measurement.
{"formula": "LaV2O6(IO3)", "space_group": "Pbcm", "property": "point defect", "of": {"defect": "Tm on La's site"}, "method": {"name": "HSE06 supercell at one k-point, with the atoms held where r²SCAN left them after a search in PBEsol, and corrected for its size, with the 4f electrons of Tm held in the core, as many as Tm³⁺ has", "program": "VASP 6.6.1, with our DFT code for the band gap and the permittivities, and pydefect 0.10.1 for the correction", "known_error": "This sort of defect wasn't checked systematically, but donors' levels deeper than 0.1 eV were 0.3 eV from measured ones on average, and anion vacancies' 0.5 eV; any level at which the 4f shell of Tm gains or loses an electron is missing, and so is any charge that needs one."}, "notes": ["Charges from +2 to −2 were calculated, in a supercell of 104 atoms whose images lie 10.2 Å apart. There, at one mean-value k-point, away from Γ, VASP relaxed 16 defect structures with PBEsol, and then, with r²SCAN, the best at each charge that the defect held. A relaxation stops, often at its first step in the second functional, once it is predicted to gain under 4 meV more in the first or 8 meV in the second, and that gain is counted. One that runs out of steps may have up to 50 meV left. The size correction (after Kumagai and Oba) uses a static permittivity of 12 to 22 by axis.", "VASP then ran HSE06 on four of the defect's structures and on the perfect cell, with the atoms held. Those are the states that were stable in r²SCAN or might become so, and the hybrid hasn't tested any other charge. The valence-band top is the perfect cell's highest level, moved by r²SCAN's step from its k-point to the true top, and the gap of 4.0 eV is HSE06's by our DFT code. These values leave out spin–orbit coupling, which hardly changes the ground state's gap.", "An electron that might trap itself beside it wasn't sought.", "The remaining notes are on the crystal's structure and ground state.", "In our tests on thirteen oxides of pentavalent V, the gap in r²SCAN was from 13% narrower than the measured one to 30% wider, and more often wider."], "caution": "Some of these results are doubtful; see the notes after them.", "values": {"stable_charges": null, "transition_levels": null}, "structure": {"cell": {"a": 7.105, "b": 14.63, "c": 7.285}, "sites": [["La", "4d", 0.1521, 0.0485, 0.25], ["V", "4c", 0.4726, 0.25, 0], ["V", "4d", 0.1789, 0.7711, 0.25], ["I", "4d", 0.2961, 0.4421, 0.25], ["O", "4c", 0.7442, 0.25, 0], ["O", "4d", 0.0095, 0.6951, 0.25], ["O", "4d", 0.0833, 0.8735, 0.25], ["O", "4d", 0.4619, 0.7768, 0.25], ["O", "4d", 0.4773, 0.9953, 0.25], ["O", "8e", 0.1761, 0.5082, 0.0718], ["O", "8e", 0.3404, 0.1591, 0.0416]], "relaxed_in": "r²SCAN", "starting_structure": "a measured one from the Crystallography Open Database"}, "ground_state": {"method": "r²SCAN", "program": "our DFT code", "energy_above_hull_meV_per_atom": 0, "magnetic_order": "none"}, "notes_on_the_results": {"notes": ["Its levels in HSE06 aren't settled, since not every run finished soundly.", "Counting from the valence-band top, the study from r²SCAN's energies, in the same gap, has (+1/0) at 0.59 eV. That study's energy at a charge of +1 isn't plain r²SCAN's, whose self-interaction tends to spread a carrier. The trapped hole's energy is taken from its orbital, as calculated in the same structure without that carrier. Not all of that study's levels are settled.", "These further numbers aren't settled. By HSE06's own states, at +2, +1 and 0, (+2/+1) lies 0.07 eV above the valence-band top, and (+1/0) lies 0.43 eV above the valence-band top."]}, "run_times": {"this_property": ["Our DFT code, r²SCAN single point (52 atoms, 18 k-points): 28 s on 4 vCPUs (AMD EPYC).", "Our DFT code, HSE06 single point with band energies (52 atoms, 18 k-points, bands at 1 k-point): 7.7 min on 32 vCPUs (AMD EPYC).", "Our DFT code, r²SCAN single point with band energies (52 atoms, 24 k-points, bands at 4 k-points): 16 s on 16 vCPUs (AMD EPYC).", "Our DFT code, r²SCAN DFPT Γ-point phonons, permittivity and Born charges with their ground state (52 atoms, 24 k-points, further k-points of its own for the field's response): 6.4 min on 16 vCPUs (AMD EPYC).", "pydefect, finite-size charge corrections, 28 runs: 2 to 11 s each on 4 vCPUs, summing to 93 s.", "Its runs, timed or not, include those on the perfect crystal, and the semilocal search for the defect's structures."]}}